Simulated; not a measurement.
{"formula": "LaRh3Si2", "space_group": "Imma", "property": "Seebeck coefficient against doping and temperature", "of": {"carriers": "holes"}, "method": {"name": "Boltzmann equation at a constant relaxation time, on r²SCAN's bands with spin–orbit coupling", "program": "Our DFT code and BoltzTraP2 26.3.1", "known_error": "In our tests on six undoped semimetals at 300 K, it had the wrong sign in four, and missed the measured coefficients by 9 to 177 μV/K. In later tests with our DFT code on ScAs and WSi₂, whose bands overlap by over 1 eV, it had the right signs, and missed their small coefficients by up to 7 μV/K. Our only test on a doped crystal whose bands overlap by over 0.1 eV in r²SCAN was Cu₃SbSe₄, which is really a semiconductor, and there it missed measured coefficients by up to 340 μV/K."}, "notes": ["Each mass is that of one parabolic band with as many holes and the same conductivity or Seebeck coefficient. Those are of the holes alone, and count the undoped crystal's own among them.", "The values without an axis are for grains of all orientations side by side.", "While one sign of carrier conducts, the coefficient depends on how the relaxation time changes with energy, and not on its length. The second set of values has scattering in proportion to the density of states, which in doped crystals missed measurements by more, nearly always falling short, and sometimes had the wrong sign. Among undoped semimetals it had the measured sign in CoSi, NbP, NbAs, TaAs and ScAs, but on r²SCAN's bands not in Fe₂VAl.", "Doping only moves the Fermi level in the static crystal's bands, which is crude at 10²¹ per cm³. Phonon drag and polarons are left out, and whether the crystal can be so doped or so heated isn't calculated."], "caution": "Some of these results are doubtful; see the notes after them.", "values": {"seebeck_coefficient_microvolt_per_K": null}, "structure": {"cell": {"a": 7.143, "b": 9.804, "c": 5.628}, "sites": [["La", "4e", 0, 0.25, 0.7096], ["Rh", "4c", 0.25, 0.25, 0.25], ["Rh", "8f", 0.2837, 0, 0], ["Si", "8h", 0, 0.0776, 0.1975]], "relaxed_in": "r²SCAN", "starting_structure": "a calculated one from the Materials Project"}, "ground_state": {"method": "r²SCAN", "program": "our DFT code", "energy_above_hull_meV_per_atom": 0, "magnetic_order": "none"}, "notes_on_the_results": {"notes": ["The interpolation misses further points by about 13 meV, which is more than our check allows. So the figures are only a guide, and aren't counted as this crystal's values.", "The undoped crystal's own electrons and holes change the coefficient by 10 μV/K or more up to 10²¹ per cm³ at 300 K, up to 10²¹ at 600 K and up to 10²¹ at 900 K, and the second set's often at heavier doping and lower temperature too. Those values hang on the overlap, and on giving electrons and holes the same relaxation time.", "The bands have an overlap of 0.86 eV, against an overlap of 0.80 eV without spin–orbit coupling. A narrow gap or an overlap can change much with the method, and these results with it. r²SCAN puts empty f bands too low and filled ones too high, so these results would be unreliable if the narrow f bands of La lay near a band edge, which this calculation doesn't tell.", "Within 0.3 eV of their top, the valence bands have maxima at a point near k = (0.32, 0.52, 0.49) (4 valleys), at a point near k = (0.31, 0, 0.07) (4 valleys, 0.10 eV lower) and at the zone-boundary point k = (0.5, 0, 0.5) (2 valleys, 0.18 eV lower). Here k is in the reciprocal axes of the conventional cell. Valleys with a barrier of under 15 meV between them count as one.", "BoltzTraP2 interpolated the bands from 775 k-points that symmetry leaves distinct, and misses further points in and around the overlap by about 13 meV.", "If the real crystal has a gap, even HSE06 may leave it too narrow or closed, since the structure was relaxed without one, which can move the bonds that set it.", "The undoped values hang on the overlap, and the coefficient above all on the assumption that electrons and holes have the same relaxation time. At 300, 600 and 900 K the two sets disagree even in its sign, so the bands alone don't settle it.", "The highest power factor is sought among the dopings of 10¹⁷ to 10²¹ per cm³ that give the coefficient the carriers' own sign, and leave the Fermi level within 0.5 eV of the overlap. At 300 and 900 K it is still rising at one of those limits. At 300, 600 and 900 K its coefficient is under 100 μV/K in size, so the carriers' own conduction of heat would leave a poor thermoelectric.", "The remaining notes are on the crystal's structure and ground state.", "An estimate puts this formula's other structure higher. It rests on a stored DFT result in ABINIT's r²SCAN, shifted by a fit to the scale of our DFT code's r²SCAN. Only the shift depends on a structure that a learned potential relaxed."]}, "run_times": {"this_property": ["Our DFT code, r²SCAN+SOC single point with band energies, 5 runs (12 atoms, 288 k-points): from 26 s (bands at 38 k-points) to 64 s (bands at 258 k-points) on 16 vCPUs (AMD EPYC), summing to 4.0 min.", "BoltzTraP2, band interpolation and Boltzmann transport (12 atoms, 14 bands, 775 irreducible k-points): 22 s on 4 vCPUs (Intel Xeon).", "BoltzTraP2, band interpolation and search for valleys (12 atoms, 14 bands, 775 irreducible k-points): 15 s on 4 vCPUs (Intel Xeon).", "Together these used 66 vCPU-minutes."]}}